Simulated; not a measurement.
{"formula": "Cs3YAc2O6", "space_group": "C2/m", "property": "relaxed structure and formation energy", "method": {"name": "r²SCAN", "program": "dft", "known_error": "On oxides and halides in our tests, it missed measured formation enthalpies by 0.07 eV per atom and volumes by 1% on average."}, "notes": ["A learned potential took the relaxation's first steps, and DFT finished it. No distortion of lower symmetry was looked for, except any that an order of spins or orbitals brings, so the crystal may be unstable against one.", "The values with spin–orbit coupling rest on a further run, with no atom moved. All the others leave it out.", "The hull is built from a list of measured and predicted phases of these elements, in the same method. Most of those were relaxed by a learned potential and then loosely by DFT, which in a few left the potential's cell as it was.", "In our tests the cohesive energies of 22 transition metals missed by 0.4 eV per atom on average, and a compound carries its elements' errors in proportion.", "A label such as Cs1 counts that element's sites, in the structure's order.", "The formation energy is relative to bcc Cs, hcp Y (ferromagnetic in r²SCAN, unlike the real metal; the moments lower that metal by about 40 meV per Y atom), fcc Ac and O₂ molecules.", "Our list of phases has no other structure of this formula, so none was compared.", "Actinium has no stable isotope, so this crystal is radioactive.", "The gap in r²SCAN is typically 20 to 30% too narrow, by our tests.", "With spin–orbit coupling a gap in r²SCAN is usually too narrow, so it needn't be nearer the real one than the gap without."], "structure": {"cell": {"a": 6.534, "b": 11.312, "c": 7.246, "beta": 107.39}, "sites": [["Cs", "2a", 0, 0, 0], ["Cs", "4g", 0, 0.3362, 0], ["Y", "2d", 0, 0.5, 0.5], ["Ac", "4h", 0, 0.1669, 0.5], ["O", "4i", 0.2467, 0, 0.6725], ["O", "8j", 0.2121, 0.3448, 0.6707]], "relaxed_in": "r²SCAN", "before_relaxation": {"source": "a calculated one from the Alexandria database", "space_group": "C2/m", "cell": {"a": 6.571, "b": 11.392, "c": 7.305, "beta": 107.31}, "sites": [["Cs", "2a", 0, 0, 0], ["Cs", "4g", 0, 0.3365, 0], ["Y", "2d", 0, 0.5, 0.5], ["Ac", "4h", 0, 0.1668, 0.5], ["O", "4i", 0.2442, 0, 0.6717], ["O", "8j", 0.2131, 0.3439, 0.6703]]}}, "values": {"formation_energy_eV_per_atom": -2.771, "energy_above_hull_meV_per_atom": 15, "cohesive_energy_eV_per_atom": 5.29, "band_gap_eV": 2.91, "gap_is_direct": false, "least_direct_gap_eV": 2.92, "density_g_per_cm3": 6.74, "volume_Å3_per_atom": 21.3, "magnetic_order": "none", "formation_energy_with_spin_orbit_eV_per_atom": -2.771, "band_gap_with_spin_orbit_eV": 2.71, "least_direct_gap_with_spin_orbit_eV": 2.71, "dimensions_of_bonding": 3, "is_polar": false, "nearest_neighbours_Å": {"Y–O": 2.35, "Ac–O": 2.55, "Cs–O": 3.08}, "neighbours": {"Cs1": "6 O (4 at 3.10 and 2 at 3.24 Å)", "Cs2": "6 O (2 at 3.08, 2 at 3.10 and 2 at 3.28 Å)", "Y": "6 O at 2.35 Å [YO₆ octahedron, angles 83 to 97°]", "Ac": "6 O at 2.55 Å [AcO₆ octahedron, angles 75 to 100°]", "O1": "1 Y at 2.35 Å, 2 Ac at 2.55 Å and 3 Cs (2 at 3.08 and 1 at 3.24 Å)", "O2": "1 Y at 2.35 Å, 2 Ac at 2.55 Å and 3 Cs (2 at 3.10 and 1 at 3.28 Å)"}, "shortest_distances_of_other_pairs_Å": {"Cs–Cs": 3.71, "Y–Ac": 3.77, "Ac–Ac": 3.77}, "lowest_mixture_of_other_formulas": [{"formula": "CsAcO2", "space_group": "P6_3/mmc", "share_of_atoms": 0.667, "formation_energy_eV_per_atom": -2.734, "structure_is_by_analogy": true}, {"formula": "CsYO2", "space_group": "P6_3/mmc", "share_of_atoms": 0.333, "formation_energy_eV_per_atom": -2.89, "structure_is_from": "the Materials Project"}], "energy_above_that_mixture_meV_per_atom": 15}, "notes_on_the_results": {"notes": ["Through its 6 O, Y shares edges with 6 Ac. Through its 6 O, Ac shares edges with 3 Y and 3 Ac. That count leaves out Cs.", "No moments survive from a start with parallel spins.", "The band gap is indirect, from a point near k = (0.42, 0, 0.31) to the zone-boundary point k = (0, 1, 0). The least direct gap lies at the zone-boundary point k = (0, 1, 0). Here k is in the reciprocal axes of the conventional cell."]}, "run_times": {"relaxation_and_ground_state": ["The learned potential PET-MAD, first guess at the structure, which DFT may not use (12 atoms): 8 s on 4 vCPUs (AMD EPYC).", "r²SCAN single point, 3 runs (12 atoms): from 10 s (3×3×3 k-mesh) to 69 s (36 k-points, spin-polarised) on 4 vCPUs (Intel Xeon), summing to 2.2 min.", "r²SCAN relaxation (12 atoms, 36 k-points, 6 steps): 2.3 min on 4 vCPUs (Intel Xeon).", "r²SCAN single point with band energies (12 atoms, 36 k-points, bands at 83 k-points): 14 s on 16 vCPUs (Intel Xeon).", "r²SCAN single point with band energies (12 atoms, 36 k-points, bands at 29 k-points): 31 s on 4 vCPUs (Intel Xeon).", "r²SCAN+SOC single point with band energies, 2 runs (12 atoms, 3×3×3 k-mesh): 49 s (bands at 10 k-points) and 4.1 min (with a search for the band edges over many further k-points) on 16 vCPUs (Intel Xeon).", "Together these used 1.7 vCPU-hours."]}}